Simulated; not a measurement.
{"defect": "interstitial H", "place": "4.8 Å into the amorphous GeO₂ from interface 2, Ge(110) under GeO₂", "stack": "GeO₂ on Ge(110)", "series": ["interstitial H in a stack of GeO₂ on Ge(110), by its depth at interface 2, Ge(110) under GeO₂"], "model": "The clean cell has 202 atoms and is 11.4 × 12.0 Å in the plane. It repeats 16 Å of Ge and 12 Å of amorphous GeO₂, with no vacuum. In the plane the Ge has r²SCAN's lattice constant (a = 5.677 Å). The film is one small, fully bonded network of about 3.7 g/cm³, which stands in for the glass. The channel's atoms with one, two and three bonds to O number 10, 0 and 1 at interface 1, and 10, 0 and 1 at interface 2. The cell is one of 48 networks that were annealed by switching bonds under a model of springs, with four H atoms on chosen sorts of site. The learned potential PET-MAD relaxed the lowest, and r²SCAN chose among eight for a low energy, a clean gap, a small field in the channel and a usual density. The cell was aged until 47 anneals and pushes with PET-MAD proposed nothing that r²SCAN put 0.01 eV lower. r²SCAN then relaxed its atoms and its period. A real interface has many local structures, and this is only one.", "method": "Plane-wave PAW DFT in our DFT code, with waves that fade out about a cutoff of 510 eV and end at 561, the one k-point (¼, ¼, ¼) and 0.01 eV of Gaussian smearing. The meta-GGA r²SCAN and the screened hybrid HSE06 each relaxed all the atoms, at a fixed lattice. The learned potential PET-MAD, which knows no charge, relaxed 70 starts near this site and proposed 26 forms. Rough neutral single points, and then the relaxed states' orbitals, suggested which charges could be stable with the Fermi level between about -1.6 and 1.8 eV on HSE06's scale below. No charge past ±4 was tried, nor past ±2 in a cell that differs from the clean one only by an O atom or an added H. r²SCAN relaxed the likeliest forms, and some that were built by rule, with the charge +1, 0 or −1. In each charge that it held, it also relaxed any new form among the lowest two that another learned potential found from those forms and 32 or more distortions. That search had two rounds, whose starts and forms are counted together, repeats included. The second had more and other distortions, and handed up to twice as many forms to r²SCAN. HSE06 relaxed the lowest of them and further starts, with the charge +1, 0 or −1. Each charge's lowest state was then solved again, in every functional, with a free spin and a search for lower electronic states. A charge counts only if it stays at the defect. Its periodic images are removed by this study's own solution of Komsa and Pasquarello's model, with a Gaussian charge and a fitted dipole between layers of calculated permittivity, lined up at the far atoms. As a check, HSE06 relaxed each state again in a cell of twice the area, without that search. A layer's band edges are calculated apart, in the same functional on a k-mesh, and lined up by the potential at its inner atoms. They are the bulk material's, and lack a thin layer's confinement, though a monolayer's are those of the lone sheet. A crystal's have r²SCAN's shift from spin–orbit coupling, which nothing else has, and a glass's lie in the tails of its bands. No energy has vibrations or temperature.", "known_errors": "Against 10 measured levels of dangling bonds at Si and SiC under SiO₂, HSE06 was 0.58 eV off on average (28% of the gap). That failed our check, as it did no better between like cases than predicting no change. On Si its +1/0 levels were on average 0.31 eV too low (28%), and its 0/−1 levels 0.13 eV too high (12%). On SiC those of a C adatom over a second-layer C, which may not be the measured centre, were 2.01 eV too high (62%). Against 46 measured levels of main-group defects in bulk crystals, placed in the middle of such stacks' channels, HSE06 gave a value for 43, and was 0.13 eV off on average (7% of the gap). That missed our marks, but beat predicting no change between like cases. Against 24 measured levels of transition metals placed likewise, HSE06 was 0.18 eV off on average (13% of the gap). That passed our check. Against 9 measured levels in insulators, which are less surely assigned, HSE06 gave a value for 7, and was 0.54 eV off on average (8% of the insulator's calculated gap), mostly too low. That missed our marks, but beat predicting no change between like cases. Against 36 measured valence offsets at insulators, HSE06 was 0.73 eV off on average (36% of their size), mostly too low. That missed our marks, but beat predicting no change between like cases. HSE06's isotropic hyperfine couplings were a median of 22% from 9 measured ones. That missed our marks, but beat predicting no change between like cases. This stack's HSE06 barrier for holes from Ge into amorphous GeO₂, as a mean over its interfaces, is 0.70 eV (17%) under the median of 3 laboratories' measurements, which span 0.9 eV. A 4×4 k-mesh moved r²SCAN's formation energies of seven defects by up to 0.03 eV (about 1%) in a stack on Si that is 12 Å wide, and a Si vacancy's by 0.18 eV (about 5%) in one of 11 Å. The search for forms had one round unless the method says two, and it can miss a lower one, above all in a glass. After one round, a harder search put some charge over 0.1 eV lower in r²SCAN in 18 of 70 random defects, by 0.55 eV on average (19% of those formation energies) and up to 1.3. After two, a third round did so in 8 of 50 others, by 0.47 eV on average (23% of those formation energies) and up to 1.0. A state with fewer than two unpaired electrons had our DFT code's light search for lower electronic states, and its standard one lowered none of 180 such states. In 139 defects, VASP's r²SCAN levels on the same structures differed by 0.02 eV on average (0.8% of the first layer's HSE06 gap).", "notes": ["In HSE06's charge 0 and −1 the H is no atom or hydride, but still a proton on an anion, and each electron beyond charge +1 lies on the stack's own atoms beside it.", "The defect may have further levels in its own layer's wider gap, since a charge whose orbital lies in the bands of Ge can't be kept on it here.", "In charge +1 it lies 3.3 Å into the amorphous GeO₂ from interface 2, Ge(110) under GeO₂.", "In charge −1 it lies 3.3 Å into the amorphous GeO₂ from interface 2, Ge(110) under GeO₂.", "At a level outside the gap of Ge, one of the two charges would in time give its carrier to those bands. It stays at the defect here, since this thin cell's gap is wider or its own atoms hold it."], "conventions": "Edges, levels and orbitals count from each functional's own valence edge of Ge, where that layer comes nearest to the defect. A formation energy has the Fermi level there, and exchanges atoms with H₂ molecules. Atoms keep their numbers in the clean stack. The near atoms' places count from the defect's centre, with z across the layers. Each is at its periodic image nearest that, so a bond may cross the cell's edge. An IAO charge is an atom's charge in our DFT code's intrinsic atomic orbitals. A distortion includes any shift of whole layers against each other, which so small a cell can exaggerate.", "band_edges_eV": {"HSE06": {"Ge": {"valence": 0.0, "conduction": 0.67}, "amorphous GeO₂": {"valence": -3.33, "conduction": 1.86}}, "HISS": {"Ge": {"valence": 0.0, "conduction": 0.93}, "amorphous GeO₂": {"valence": -3.82, "conduction": 2.47}}, "TASK": {"Ge": {"valence": 0.0, "conduction": 0.73}, "amorphous GeO₂": {"valence": -2.9, "conduction": 2.33}}, "r²SCAN": {"Ge": {"valence": 0.0, "conduction": 0.26}, "amorphous GeO₂": {"valence": -2.66, "conduction": 1.28}}, "G₀W₀ from HSE06, in the bulk crystal, on HSE06's scale, with no like correction to the defect's levels": {"known_error": "G₀W₀'s edges aren't shown to be better than the hybrids'.", "Ge": {"valence": -0.51, "conduction": 0.27}}}, "lowest held charges as the Fermi level rises through the gap of Ge": {"HSE06": ["+1"], "HISS": ["+1"], "TASK": ["+1"], "r²SCAN": ["+1"]}, "charge_transition_levels": [{"charges": "+1/0", "eV": {"HSE06": 1.32, "HISS": 1.58, "TASK": 1.06, "r²SCAN": 1.04}, "against Ge": {"over the conduction edge": ["HSE06", "HISS", "TASK", "r²SCAN"]}, "in_HSE06": {"both_charges_can_be_the_lowest": false, "mass_weighted_distortion_angstrom_root_u": 11.4, "note": "The two charges differ in their bonds, so the distortion and any relaxation energy include that rebonding, which may have a barrier.", "from the edges of Ge, eV": {"over_valence": 1.32, "under_conduction": -0.66}, "from the edges of amorphous GeO₂, eV": {"over_valence": 4.65, "under_conduction": 0.54}, "eV in a cell of twice the area": 1.33}}, {"charges": "+1/−1", "eV": {"HSE06": 0.9, "HISS": 1.12, "TASK": 0.77, "r²SCAN": 0.63}, "against Ge": {"over the conduction edge": ["HSE06", "HISS", "TASK", "r²SCAN"]}, "in_HSE06": {"both_charges_can_be_the_lowest": true, "mass_weighted_distortion_angstrom_root_u": 15.3, "note": "The two charges differ in their bonds, so the distortion and any relaxation energy include that rebonding, which may have a barrier.", "from the edges of Ge, eV": {"over_valence": 0.9, "under_conduction": -0.23}, "from the edges of amorphous GeO₂, eV": {"over_valence": 4.22, "under_conduction": 0.96}, "eV in a cell of twice the area": 0.91}}, {"charges": "0/−1", "eV": {"HSE06": 0.47, "HISS": 0.66, "TASK": 0.48, "r²SCAN": 0.21}, "against Ge": {"in the gap": ["HSE06", "HISS", "TASK", "r²SCAN"]}, "in_HSE06": {"both_charges_can_be_the_lowest": false, "mass_weighted_distortion_angstrom_root_u": 11.5, "from the edges of Ge, eV": {"over_valence": 0.47, "under_conduction": 0.19}, "from the edges of amorphous GeO₂, eV": {"over_valence": 3.8, "under_conduction": 1.39}, "eV in a cell of twice the area": 0.48}}], "U = E(q+1) + E(q−1) − 2E(q), in eV, by q": {"0": {"HSE06": -0.85, "HISS": -0.91, "TASK": -0.58, "r²SCAN": -0.83}}, "charge_states": [{"charge": "+1", "formation_energy_eV": {"HSE06": -0.11, "HISS": -0.22, "r²SCAN": 0.14}, "in_HSE06": {"net_spin_moment_mu_B": 0, "atoms": [{"atom": "H203", "bonds_angstrom": {"O185": 1.022}, "iao_charge": 0.4}], "new_bonds_angstrom": {"O185–H203": 1.02}, "largest_move_of_a_host_atom_angstrom": {"within 5 Å": 0.29, "beyond": 0.14}, "included_correction_for_periodic_images_eV": 0.12, "near_atoms_angstrom": {"O198": [-0.46, -0.29, 1.62], "Ge115": [-2.04, -0.55, 0.87], "O188": [-1.92, -1.56, -0.51], "O182": [2.2, 0.61, -1.29], "O172": [-2.6, 0.93, 0.15], "Ge111": [0.71, -0.96, 2.69], "H203": [2.68, 0.2, 1.51], "O185": [2.44, -0.65, 2.02], "O159": [1.23, 3.11, -0.37], "Ge132": [2.63, 2.11, -0.56], "O166": [1.24, 1.72, 2.95], "O196": [3.19, 1.57, 1.05], "Ge113": [-1.66, -3.22, -0.9], "O160": [-0.71, -3.78, 0.45], "O149": [0.99, -2.67, 2.66], "O154": [-3.21, -1.09, 2.05], "Ge121": [2.76, 0.33, -2.92]}}, "change of HSE06's formation energy in a cell of twice the area, eV": 0.0, "higher_forms_without_the_electronic_search": {"r²SCAN": [{"eV_higher": 0.05, "net_spin_moment_mu_B": 0, "new_bonds_angstrom": {"O196–H203": 1.05}}, {"eV_higher": 0.28, "net_spin_moment_mu_B": 0, "new_bonds_angstrom": {"O182–H203": 0.97}}, {"eV_higher": 0.32, "net_spin_moment_mu_B": 0, "new_bonds_angstrom": {"Ge108–O170": 2.03, "O166–H203": 0.97}}, {"eV_higher": 0.45, "net_spin_moment_mu_B": 0, "new_bonds_angstrom": {"Ge111–O166": 2.16, "O198–H203": 0.97}}]}}, {"charge": "0", "formation_energy_eV": {"HSE06": 1.22, "HISS": 1.35, "r²SCAN": 1.18}, "in_HSE06": {"net_spin_moment_mu_B": 1, "atoms": [{"atom": "H203", "bonds_angstrom": {"O198": 0.966}, "iao_charge": 0.42}, {"atom": "Ge111", "bonds_angstrom": {"O183": 1.796, "O149": 1.8, "O185": 1.812}, "bond_angles_degrees": [96.1, 102.9, 108.3], "iao_charge": 1.24, "iao_charge_in_the_clean_stack": 1.64}, {"atom": "O198", "bonds_angstrom": {"H203": 0.966, "Ge115": 1.754}, "bond_angles_degrees": [112.8], "iao_charge": -0.78, "iao_charge_in_the_clean_stack": -0.82}], "new_bonds_angstrom": {"O198–H203": 0.97}, "broken_bonds_angstrom": {"Ge111–O198": 2.58}, "largest_move_of_a_host_atom_angstrom": {"within 5 Å": 0.89, "beyond": 0.38}, "hirshfeld_spins": {"Ge111": 0.51, "O149": 0.09, "O183": 0.08, "O198": 0.08}, "hyperfine_couplings_MHz": [{"atom": "Ge111", "isotope": "Ge-73", "isotropic": -867.1, "principal_values": [-905.7, -848.2, -847.5]}, {"atom": "O198", "isotope": "O-17", "isotropic": -162.7, "principal_values": [-179.9, -154.3, -153.8]}, {"atom": "O183", "isotope": "O-17", "isotropic": -90.9, "principal_values": [-116.9, -77.9, -77.8]}, {"atom": "O149", "isotope": "O-17", "isotropic": -62.5, "principal_values": [-96.4, -45.9, -45.3]}], "included_correction_for_periodic_images_eV": 0.0, "near_atoms_angstrom": {"H203": [0.0, 0.0, 0.0], "O198": [-0.49, -0.24, 0.8], "Ge115": [-2.2, -0.5, 0.5], "O182": [2.05, 0.71, -1.26], "O172": [-2.76, 0.98, -0.22], "O188": [-2.43, -1.74, -0.68], "Ge111": [0.99, -0.89, 2.8], "Ge132": [2.65, 2.19, -0.54], "O159": [1.27, 3.23, -0.32], "O166": [1.2, 1.62, 2.93], "O154": [-3.01, -0.88, 1.98], "O185": [2.75, -0.56, 2.52], "O160": [-0.8, -3.77, 0.41], "O196": [3.35, 1.72, 0.99], "Ge121": [2.58, 0.39, -2.89], "Ge113": [-1.81, -3.33, -0.94], "O149": [1.12, -2.68, 2.74], "O183": [0.63, -0.57, 4.53]}}, "change of HSE06's formation energy in a cell of twice the area, eV": 0.01, "higher_forms_without_the_electronic_search": {"r²SCAN": [{"eV_higher": 1.09, "net_spin_moment_mu_B": 1}]}}, {"charge": "−1", "formation_energy_eV": {"HSE06": 1.69, "HISS": 2.02, "r²SCAN": 1.39}, "in_HSE06": {"net_spin_moment_mu_B": 0, "atoms": [{"atom": "H203", "bonds_angstrom": {"O198": 0.981}, "iao_charge": 0.32}, {"atom": "Ge111", "bonds_angstrom": {"O149": 1.847, "O183": 1.871, "O185": 1.887}, "bond_angles_degrees": [91.6, 96.7, 96.8], "iao_charge": 0.85, "iao_charge_in_the_clean_stack": 1.64}, {"atom": "O198", "bonds_angstrom": {"H203": 0.981, "Ge115": 1.725}, "bond_angles_degrees": [107.4], "iao_charge": -0.79, "iao_charge_in_the_clean_stack": -0.82}], "new_bonds_angstrom": {"O198–H203": 0.98}, "broken_bonds_angstrom": {"Ge111–O198": 3.02}, "largest_move_of_a_host_atom_angstrom": {"within 5 Å": 1.39, "beyond": 0.58}, "included_correction_for_periodic_images_eV": 0.07, "near_atoms_angstrom": {"H203": [-0.09, 0.28, 1.47], "O198": [-0.76, 0.89, 1.09], "Ge115": [-2.07, -0.07, 0.53], "O188": [-1.62, -1.29, -0.62], "O182": [2.06, 0.68, -1.28], "Ge111": [0.91, -1.07, 2.68], "O172": [-2.88, 1.19, -0.34], "Ge132": [2.6, 2.16, -0.53], "O159": [1.26, 3.25, -0.32], "Ge113": [-1.61, -3.01, -0.8], "O154": [-3.08, -0.86, 1.73], "O166": [1.22, 1.69, 3.01], "O160": [-0.65, -3.66, 0.51], "O196": [3.32, 1.7, 0.98], "O185": [2.74, -0.59, 2.69], "Ge121": [2.58, 0.39, -2.9], "O149": [1.32, -2.85, 2.93], "O183": [0.57, -0.66, 4.47]}}, "change of HSE06's formation energy in a cell of twice the area, eV": 0.02, "higher_forms_without_the_electronic_search": {"HSE06": [{"eV_higher": 0.18, "net_spin_moment_mu_B": 0, "new_bonds_angstrom": {"Ge107–H203": 1.51, "Ge108–O185": 2.12, "Ge111–O166": 1.93, "Ge131–O187": 1.95}, "broken_bonds_angstrom": {"Ge107–O187": 2.82}}], "r²SCAN": [{"eV_higher": 0.07, "net_spin_moment_mu_B": 0, "new_bonds_angstrom": {"O198–H203": 0.99}, "broken_bonds_angstrom": {"Ge111–O198": 3.07}}, {"eV_higher": 0.13, "net_spin_moment_mu_B": 0, "new_bonds_angstrom": {"Ge108–O185": 2.09, "Ge111–O166": 2.17, "Ge111–H203": 1.54}}, {"eV_higher": 0.23, "net_spin_moment_mu_B": 0, "new_bonds_angstrom": {"Ge121–O184": 1.86, "Ge132–H203": 1.5}, "broken_bonds_angstrom": {"Ge132–O184": 2.86}}, {"eV_higher": 0.35, "net_spin_moment_mu_B": 0, "new_bonds_angstrom": {"Ge108–O185": 2.24, "Ge108–H203": 1.55, "Ge111–O166": 2.04, "Ge125–O196": 2.03}}, {"eV_higher": 0.48, "net_spin_moment_mu_B": 0, "new_bonds_angstrom": {"Ge111–O166": 2.14, "Ge131–H203": 1.52}}, {"eV_higher": 0.7, "net_spin_moment_mu_B": 0, "new_bonds_angstrom": {"Ge115–H203": 1.55}}]}}], "agreement_of_the_functionals": {"formation_energies_of_one_sign": "2 of 3"}, "run_times": ["r²SCAN relaxation in our DFT code (202 atoms): 109 s on 16 vCPUs (AMD EPYC).", "search of the defect's forms with the learned potential PET-MAD, 2 runs (203 atoms): 328 to 438 s each on 16 vCPUs (AMD EPYC).", "r²SCAN single point with a search for lower states in our DFT code (202 atoms): 102 s on 32 vCPUs (AMD EPYC).", "r²SCAN rough single points on the proposed forms in our DFT code, 5 runs (203 atoms): 48 to 432 s each on 16 vCPUs (AMD EPYC 9755, Intel Xeon 6975P-C, Intel Xeon Platinum 8175M).", "r²SCAN relaxation in our DFT code, 30 runs (202 to 203 atoms): 13 to 32 s each on one H100.", "relaxations with a learned potential, and not DFT, 6 runs (203 atoms): 10 to 16 s each on one shared H100.", "r²SCAN single point with a search for lower states in our DFT code, 3 runs (203 atoms): 13 to 16 s each on one H100.", "HSE06 relaxation in our DFT code (202 atoms): 318 s on 32 vCPUs (AMD EPYC).", "HSE06 single point with a search for lower states in our DFT code (202 atoms): 50 s on one H200.", "HSE06 relaxation in our DFT code, 7 runs (203 to 405 atoms): 19 to 131 s each on one H100.", "HSE06 single point with a search for lower states in our DFT code, 3 runs (203 atoms): 46 to 49 s each on one H100.", "HISS single point with a search for lower states in our DFT code, 3 runs (203 atoms): 58 to 59 s each on one H100.", "HISS single point with a search for lower states in our DFT code (202 atoms): 68 s on one H200.", "TASK single point with a search for lower states in our DFT code, 3 runs (203 atoms): 13 to 17 s each on one H100.", "TASK single point with a search for lower states in our DFT code (202 atoms): 105 s on 32 vCPUs (AMD EPYC).", "HSE06 relaxation in our DFT code (404 atoms): 1,584 s on 60 vCPUs (AMD EPYC)."]}